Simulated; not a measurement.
{"material": "amorphous Zr₆₁Nb₂₀Hf₁₉ oxide", "family": "optical oxide films and glasses", "design": {"base": "Zr", "second": "Nb", "second_percent": 20, "third": "Hf", "third_percent": 19, "fourth": null, "fourth_percent": 0}, "nominal_atomic_percent": {"Hf": 6.13, "Nb": 6.45, "O": 67.74, "Zr": 19.68}, "method": "One cell of this glass, which learned potentials quenched from the melt and DFT then relaxed. One cell's values scatter about the glass's. Springs kept the hot anions from pairing. So fast a quench leaves more disorder than a real glass has, and the composition may really crystallise or unmix. VASP then calculated the cells in r²SCAN+rVV10 at one k-point, without spin. A cell counts as relaxed if no force is over 0.15 eV/Å. A learned potential proposes how the ions follow a strain or a field, and directions in which it slides are pinned. That can leave one cell's modulus a fifth too high. The moduli are Voigt's averages, an upper bound. Neighbours are counted within 1.32 times the cation's usual distance to its three nearest anions, and their means are over the cations. The mean bond length averages each kind of bond's median. The formation energy is from the elements' crystals and molecules, whose runs had their own cutoff and k-meshes, with no correction. The electrons' responses are plain r²SCAN's. The spectrum is of independent electrons on a finer mesh, with the empty bands raised by HSE06's shift. Tauc's line is fitted where α is 30,000 to 200,000 per cm, and no gap is given where it ends well below the cells' lowest transitions. The index is at 633 nm, from ε∞ in a finite field, with that spectrum's dispersion.", "check_against_measurements": {"summary": "Against measurements on dense films and bulk glasses of oxides and oxynitrides, this method's mean error, and its root-mean-square error in a change, were: density 1% low and 5% (45 cases); Young's modulus 18% low and 21% (29 cases); index 1% high and 3% (34 cases); dielectric constant κ 3% low and 37% (76 cases); Tauc gap 13% low and 23% (31 cases, and 1 with no value). Over amorphous materials of all sorts, they were 1% high and 2% for 50 bond lengths, and 1% high and 13% for 53 coordination numbers. No formation energy or thermal conductivity was compared.", "properties": {"density": {"bar": "met", "least_change_taken_as_resolved": "12%"}, "Young's modulus": {"bar": "missed, with an error in a change of 21% (23% among films), against a bar of 11% and 64% for predicting no change", "least_change_taken_as_resolved": "26%"}, "refractive index": {"bar": "missed, with an error in a change of 4.1% among films, against a bar of 3.5% and 19% for predicting no change", "least_change_taken_as_resolved": "7%"}, "dielectric constant κ": {"bar": "missed, with an error in a change of 37% (45% among films), against a bar of 15% and 90% for predicting no change", "least_change_taken_as_resolved": "57%"}, "Tauc gap": {"bar": "missed, with an error in a change of 23%, against a bar of 9% and 39% for predicting no change", "least_change_taken_as_resolved": "26%"}, "mean bond length": {"bar": "missed, with an error in a change of 2.7% among films, against a bar of 2% and 22% for predicting no change", "least_change_taken_as_resolved": "4%"}, "mean coordination number": {"bar": "missed, with an error in a change of 13% (15% among films), against a bar of 10% and 69% for predicting no change", "least_change_taken_as_resolved": "17%"}}}, "known_limit": "In the comparison with measurements, five of nine films with much La or Zr had a calculated κ of 1.6 to 1.8 times the measured one, though two of LaLuO₃ had a third too little. So a rise in κ that comes from adding either may not be real.", "atoms_in_the_cell": {"Hf": 6, "Nb": 6, "O": 65, "Zr": 19}, "density_g_per_cm3": 6.041, "youngs_modulus_gpa": 110.354, "mean_coordination": 6.419, "mean_bond_length_angstrom": 2.097, "formation_energy_ev_per_atom": -3.498, "static_dielectric_constant": 21.07, "refractive_index": 2.18, "tauc_gap_ev": 4.417, "bulk_modulus_gpa": 108.118, "shear_modulus_gpa": 41.49, "electronic_dielectric_constant": 4.573, "hse06_gap_between_levels_at_gamma_ev": 4.514, "failures": [], "structure_from_the_learned_potential": {"cubic_cell_side_angstrom": 10.676, "positions_angstrom": {"Hf": [[9.019, 4.632, 9.054], [9.614, 7.503, 2.502], [5.114, 1.105, 10.416], [10.049, 8.496, 10.105], [1.076, 4.076, 6.976], [3.83, 4.143, 9.547]], "Nb": [[5.545, 3.074, 7.014], [1.277, 5.314, 3.527], [2.221, 8.446, 4.298], [0.39, 1.799, 9.878], [2.778, 1.11, 7.731], [4.843, 8.792, 8.306]], "O": [[0.152, 8.837, 1.228], [0.611, 9.664, 4.418], [5.009, 4.553, 8.037], [9.132, 9.402, 2.964], [0.52, 6.061, 6.749], [7.615, 0.712, 5.108], [8.089, 3.237, 4.606], [9.548, 4.173, 7.12], [5.518, 0.567, 3.62], [0.843, 1.372, 1.05], [10.126, 4.842, 4.229], [5.11, 6.409, 3.95], [6.909, 10.1, 7.56], [2.022, 0.512, 9.293], [5.783, 8.194, 6.588], [3.522, 5.687, 0.04], [1.879, 0.98, 3.288], [2.357, 9.291, 2.572], [8.23, 9.174, 9.467], [1.856, 8.346, 6.238], [2.224, 3.162, 10.552], [9.325, 2.319, 9.216], [0.85, 6.975, 9.967], [6.2, 7.578, 9.133], [9.537, 0.464, 7.085], [3.471, 7.64, 8.491], [8.696, 4.307, 1.603], [0.888, 3.306, 2.972], [3.952, 9.269, 4.558], [9.035, 6.699, 8.842], [4.984, 9.763, 9.916], [9.538, 1.18, 2.938], [0.314, 5.991, 1.827], [9.289, 8.282, 6.287], [5.774, 4.027, 5.498], [6.47, 9.877, 1.551], [8.518, 7.586, 0.819], [3.664, 2.707, 3.607], [1.092, 2.407, 8.185], [6.655, 9.092, 4.217], [2.697, 6.751, 3.491], [2.941, 2.842, 6.701], [0.374, 8.829, 8.302], [7.287, 4.307, 9.76], [4.403, 1.975, 8.672], [10.104, 0.076, 9.929], [0.156, 2.559, 5.581], [8.301, 6.783, 3.88], [5.508, 4.248, 2.602], [7.632, 6.291, 6.439], [1.793, 0.523, 6.226], [7.137, 2.202, 2.374], [2.109, 5.034, 8.515], [7.263, 2.392, 7.472], [7.015, 1.226, 10.244], [4.098, 10.27, 7.321], [5.054, 1.575, 5.863], [3.897, 0.795, 1.347], [6.209, 6.06, 1.011], [2.609, 4.708, 2.086], [4.732, 8.007, 1.619], [10.607, 4.134, 10.175], [0.358, 7.107, 4.148], [1.95, 4.47, 5.122], [4.941, 3.115, 0.267]], "Zr": [[1.589, 7.172, 8.04], [5.838, 10.335, 5.687], [0.353, 10.475, 2.483], [8.867, 2.228, 6.129], [6.531, 7.19, 4.859], [4.41, 5.97, 2.133], [6.829, 4.002, 1.013], [9.489, 6.212, 5.595], [2.032, 2.222, 4.82], [7.765, 7.962, 7.764], [4.439, 9.826, 2.539], [8.26, 0.519, 8.876], [0.121, 9.689, 6.421], [5.72, 2.686, 3.883], [1.412, 5.282, 0.257], [7.631, 0.134, 3.074], [9.379, 3.229, 3.061], [2.559, 2.422, 1.833], [6.518, 8.038, 0.464]]}}, "structure_relaxed_by_dft": {"cubic_cell_side_angstrom": 10.655, "positions_angstrom": {"Hf": [[8.986, 4.588, 9.031], [9.609, 7.466, 2.507], [5.115, 1.106, 10.394], [10.03, 8.485, 10.101], [1.078, 4.076, 6.948], [3.817, 4.137, 9.529]], "Nb": [[5.504, 3.104, 6.985], [1.295, 5.294, 3.519], [2.214, 8.422, 4.294], [0.39, 1.83, 9.867], [2.761, 1.113, 7.728], [4.833, 8.782, 8.285]], "O": [[0.171, 8.803, 1.238], [0.61, 9.643, 4.412], [4.972, 4.576, 8.008], [9.125, 9.372, 2.954], [0.526, 6.051, 6.726], [7.582, 0.748, 5.089], [8.065, 3.257, 4.591], [9.531, 4.19, 7.084], [5.499, 0.553, 3.607], [0.839, 1.384, 1.052], [10.117, 4.828, 4.212], [5.099, 6.409, 3.931], [6.881, 10.08, 7.554], [2.003, 0.514, 9.294], [5.751, 8.182, 6.577], [3.512, 5.685, 0.035], [1.91, 0.96, 3.273], [2.353, 9.251, 2.565], [8.202, 9.15, 9.461], [1.859, 8.33, 6.233], [2.212, 3.159, 10.52], [9.305, 2.328, 9.145], [0.833, 6.967, 9.949], [6.178, 7.548, 9.108], [9.497, 0.46, 7.067], [3.448, 7.65, 8.513], [8.69, 4.301, 1.592], [0.91, 3.282, 2.986], [3.953, 9.232, 4.545], [9.018, 6.665, 8.827], [5.019, 9.75, 9.897], [9.529, 1.175, 2.96], [0.319, 5.963, 1.827], [9.258, 8.255, 6.274], [5.753, 4.055, 5.47], [6.468, 9.856, 1.547], [8.52, 7.559, 0.818], [3.674, 2.696, 3.604], [1.094, 2.409, 8.168], [6.665, 9.082, 4.225], [2.695, 6.723, 3.485], [2.946, 2.841, 6.699], [0.352, 8.819, 8.284], [7.244, 4.285, 9.732], [4.392, 1.98, 8.662], [10.065, 0.096, 9.936], [0.156, 2.553, 5.577], [8.287, 6.76, 3.882], [5.512, 4.237, 2.605], [7.6, 6.267, 6.444], [1.785, 0.524, 6.22], [7.135, 2.187, 2.36], [2.098, 5.027, 8.507], [7.232, 2.431, 7.442], [7.017, 1.274, 10.232], [4.093, 10.271, 7.305], [5.041, 1.589, 5.842], [3.88, 0.769, 1.322], [6.208, 6.037, 0.993], [2.613, 4.684, 2.076], [4.727, 7.986, 1.6], [10.579, 4.106, 10.165], [0.37, 7.092, 4.144], [1.972, 4.463, 5.113], [4.891, 3.101, 0.305]], "Zr": [[1.579, 7.165, 8.025], [5.806, 10.323, 5.671], [0.359, 10.452, 2.471], [8.841, 2.237, 6.125], [6.517, 7.175, 4.858], [4.411, 5.951, 2.123], [6.817, 3.975, 1.01], [9.459, 6.174, 5.598], [2.037, 2.21, 4.799], [7.749, 7.93, 7.759], [4.428, 9.798, 2.521], [8.235, 0.517, 8.864], [0.103, 9.67, 6.407], [5.747, 2.678, 3.886], [1.409, 5.278, 0.245], [7.627, 0.117, 3.073], [9.375, 3.22, 3.054], [2.59, 2.412, 1.824], [6.517, 8.02, 0.449]]}}, "run_times": ["melt and quench on the learned potential PET-MAD-S 1.6 (with VASP's single points, to correct its pressure), 6 runs (96 to 103 atoms): 9,062 to 9,975 s each on 4 vCPUs (AMD EPYC).", "r²SCAN+rVV10 relaxation in VASP, 6 runs (96 to 103 atoms): 265 to 655 s each on 16 vCPUs (AMD EPYC, Intel Xeon).", "r²SCAN response to a field in VASP, 4 runs (96 to 99 atoms): 1,309 to 3,157 s each on 16 vCPUs (AMD EPYC, Intel Xeon).", "r²SCAN+rVV10 force constants in VASP, 4 runs (96 to 99 atoms): 535 to 804 s each on 16 vCPUs (AMD EPYC, Intel Xeon).", "r²SCAN+rVV10 elastic constants in VASP, 5 runs (96 to 103 atoms): 734 to 1,347 s each on 16 vCPUs (AMD EPYC, Intel Xeon).", "HSE06 levels in VASP, 4 runs (96 to 99 atoms): 170 to 350 s each on 16 vCPUs (Intel Xeon).", "r²SCAN optical spectrum in VASP, 4 runs (96 to 99 atoms): 591 to 814 s each on 16 vCPUs (Intel Xeon).", "r²SCAN+rVV10 elastic constants in VASP, with no result: 1,836 s on 16 vCPUs (AMD EPYC)."]}